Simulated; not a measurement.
{"material": "amorphous SiO₂/largely crystalline HfO₂ with an oxide layer of 75% Th and 25% Al", "family": "dipole layers between amorphous silica and largely crystalline hafnia", "design": {"dopant": "Th", "codopant": "Al", "share": 25}, "added_cations_1e14_per_cm2": {"Al": 1.81, "Th": 5.44}, "method": "Learned potentials made this structure. NEP89 quenched the two films, and PET-MAD relaxed them, and then, with every mass set to 25 u, melted the middle of the stack at 5000 K, held it at 3200 K for 4.5 ps, cooled it to 1400 K in 9 ps and then to 100 K, and relaxed it. r²SCAN at 500 eV (PAW, Γ point, dipole correction) then relaxed it for up to 12 steps, towards 0.12 eV/Å. Atoms tagged 0 stayed where the potentials put them, and those tagged 2 moved as one body. The undoped stacks' and crystalline oxides' values were calculated beforehand in the DFT code, with the same PAW files. A threshold shift is the vacuum step of a blank, which is the same stack with a layer of HfO₂, less this stack's.", "check_against_measurements": "This method missed its check: for six elements, differences between mean shifts were 0.32 V off, where 0.25 was allowed and predicting no change gives 0.44. That supports a large change's direction, and not its size. The other quantities are unchecked. Measured with Al alone, in other stacks: +40 mV for each 10¹⁴/cm² (Suarez-Segovia et al., IEEE Electron Device Letters), and +0.12 V for 0.56 nm of its oxide (Zheng et al., IEEE Transactions on Electron Devices, 2022). No measured shift was compared for Th.", "limits": "There is no silicon channel, gate metal or fixed charge, and the layer was put at the interface by hand. The potentials have no explicit long-range electrostatics. PET-MAD's energies favour large dipoles more than r²SCAN's do, so it probably exaggerates differences between layers. The slab's free faces can set its gap. The melt's height is fixed by an assumed volume for each oxide, which the added thickness mostly repeats.", "note": "This is one small glass. Its step scatters from glass to glass by 0.6 to 1.2 V, depending on the layer, so only the mean of many is a prediction. A state's shares are as the DFT code divides it among the atoms, and another division would give other shares.", "zero_of_the_shifts": "The blank only adds HfO₂ to HfO₂, which should shift nothing, yet its vacuum step lies 0.26 ± 0.05 V from that of the stack with no layer, for an unknown cause. So the zero of these shifts is unsure by about that much, and those from the blank were mostly more negative than the measured ones. This layer's mean shift is negative from the blank and positive from the stack with no layer, so the calculation doesn't show which way it moves a threshold.", "threshold_shift_of_all_cells_V": {"mean": -0.252, "standard_error": 0.064, "cells": 127, "mean_from_the_stack_with_no_layer": 0.019}, "r2SCAN": {"vacuum_step_hafnia_less_silica_eV": -1.993, "slab_gap_eV": 4.17, "highest_filled_state_shares": {"O": 0.95, "Si": 0.01, "Hf": 0.02, "Th": 0.03, "Al": 0.01}, "lowest_empty_state_shares": {"O": 0.39, "Si": 0.0, "Hf": 0.61, "Th": 0.0, "Al": 0.0}, "threshold_shift_V": 0.333, "largest_force_left_eV_per_angstrom": 0.103, "dopants": {"Al": {"effective_coordination_number": 3.9, "oxygen_bond_angstrom": 1.777, "share_of_its_oxygens_on_Si": 0.12, "share_of_its_oxygens_on_Hf": 0.38}, "Th": {"effective_coordination_number": 5.2, "oxygen_bond_angstrom": 2.314, "share_of_its_oxygens_on_Si": 0.5, "share_of_its_oxygens_on_Hf": 0.33}}, "Si_O_Si_bridges": 41, "oxygens_on_one_Si": 14, "O_O_bonds": 0}, "structure_from_the_learned_potentials": {"cell_angstrom": [10.5, 10.5, 29.0], "elements": "O O O O O O Si O O O O Si O Si O O O O O O Si Si O O O Si O O Si Si O O Si O O O Si Si O O O Si O Si O Si O O O O O Si Si Si O O Si Si O Si O Si O Si O O O Si O O O Si O Hf Hf O O Hf O Hf Hf O O Hf O O Hf O O O O O Hf Hf Hf O O O O O O Hf O Hf O O O Hf O Hf O Hf Hf Hf O O Hf O O O O O O Hf O O O O O O O O Hf O O O Hf Hf O O Hf Hf O O Th O O O O O O Al O Th Al O Th Th O O O O Th O O O Th", "tags": "01110010100100101010101110010100001011001011010001100111001001001101110112221122112222222111111122212222122211122111112121111222112112212122211111111111111111111111111", "positions_angstrom": [[5.513, 0.102, 5.419], [3.287, 2.087, 14.175], [9.402, 4.139, 11.185], [6.194, 7.558, 10.388], [1.048, 9.253, 6.182], [4.401, 6.578, 8.307], [4.345, 3.663, 9.526], [0.268, 1.223, 5.378], [7.095, 2.057, 11.873], [9.171, 1.807, 7.364], [7.974, 6.078, 5.25], [5.833, 1.34, 11.131], [6.774, 4.021, 6.228], [9.333, 6.546, 7.991], [9.75, 0.581, 9.778], [2.059, 8.61, 8.496], [2.304, 9.121, 13.358], [5.366, 3.629, 8.309], [9.574, 6.369, 9.589], [2.837, 3.448, 8.869], [4.998, 7.751, 9.309], [8.251, 4.642, 6.028], [4.786, 2.454, 10.513], [8.016, 6.338, 11.659], [4.904, 0.704, 12.291], [6.03, 10.327, 8.433], [4.247, 4.987, 6.265], [6.314, 0.312, 9.948], [10.263, 1.562, 8.516], [2.34, 9.104, 9.957], [8.074, 7.434, 7.437], [4.642, 2.486, 6.01], [9.298, 1.867, 5.744], [9.106, 3.44, 5.306], [0.045, 6.239, 12.18], [2.879, 0.58, 5.918], [7.392, 7.83, 11.467], [2.734, 7.561, 13.614], [4.71, 0.629, 7.892], [7.489, 8.835, 5.323], [4.061, 7.494, 14.546], [4.408, 0.924, 6.302], [3.746, 8.274, 10.23], [0.36, 5.77, 13.711], [7.22, 0.104, 7.379], [3.331, 5.182, 11.704], [5.75, 8.758, 8.196], [9.016, 5.047, 7.417], [2.831, 7.26, 6.362], [1.377, 2.262, 11.272], [0.822, 8.976, 10.663], [1.318, 0.357, 6.298], [1.547, 7.996, 7.088], [1.61, 3.331, 10.032], [9.45, 5.815, 14.536], [1.942, 4.653, 10.959], [7.268, 7.373, 6.003], [4.265, 6.544, 6.685], [6.901, 8.285, 12.938], [5.257, 3.793, 6.697], [1.049, 0.831, 7.835], [8.401, 4.651, 14.998], [5.643, 7.14, 6.043], [7.098, 10.354, 5.767], [2.772, 0.098, 10.277], [4.388, 5.012, 10.451], [0.276, 7.023, 7.371], [9.897, 9.785, 10.867], [6.891, 5.296, 14.896], [0.293, 2.994, 9.11], [8.124, 0.929, 5.106], [9.413, 5.75, 11.101], [8.902, 3.955, 16.354], [0.358, 1.951, 23.464], [0.358, 7.206, 23.462], [5.611, 3.104, 23.885], [0.297, 10.253, 18.182], [5.563, 3.393, 18.17], [9.112, 8.355, 23.887], [9.109, 9.79, 22.358], [0.267, 1.049, 19.741], [9.183, 10.061, 20.227], [2.103, 8.353, 23.888], [7.358, 7.207, 23.467], [7.358, 0.701, 21.877], [3.857, 0.701, 21.875], [2.108, 4.54, 22.365], [5.608, 8.355, 23.894], [9.108, 5.913, 23.835], [6.186, 7.247, 17.118], [5.795, 9.723, 16.315], [2.108, 5.149, 20.166], [5.537, 8.721, 18.298], [2.141, 9.154, 18.25], [7.268, 0.767, 19.662], [0.772, 7.785, 18.903], [7.362, 3.428, 22.07], [3.858, 5.952, 21.88], [0.361, 5.944, 21.882], [8.86, 7.111, 19.384], [0.36, 3.418, 22.073], [3.858, 7.203, 23.466], [5.605, 0.663, 23.832], [2.107, 9.788, 22.357], [4.035, 4.359, 12.914], [0.358, 8.668, 22.064], [2.111, 5.911, 23.836], [5.61, 4.544, 22.361], [3.878, 4.711, 18.266], [3.893, 0.982, 19.827], [8.248, 3.411, 13.923], [5.608, 9.792, 22.363], [9.112, 4.542, 22.364], [7.277, 5.905, 19.792], [5.553, 4.754, 20.244], [9.156, 4.741, 20.202], [2.089, 3.491, 18.294], [3.552, 7.686, 18.572], [2.106, 3.1, 23.893], [5.158, 3.282, 16.185], [3.858, 3.426, 22.076], [0.33, 2.372, 18.174], [0.404, 4.878, 18.207], [3.995, 6.057, 19.729], [5.793, 7.253, 19.772], [9.107, 0.661, 23.831], [3.859, 8.675, 22.077], [0.358, 0.694, 21.879], [6.791, 1.598, 17.68], [2.098, 2.177, 19.942], [7.357, 5.954, 21.882], [8.868, 2.047, 19.621], [9.343, 8.812, 18.411], [9.108, 3.103, 23.89], [5.606, 5.913, 23.835], [5.65, 2.09, 19.874], [7.358, 1.957, 23.46], [0.254, 6.084, 19.778], [7.357, 8.675, 22.076], [2.107, 0.658, 23.829], [3.857, 1.953, 23.461], [9.246, 3.628, 18.272], [2.139, 10.088, 20.11], [9.953, 0.013, 12.327], [3.971, 1.068, 16.151], [6.03, 1.294, 14.902], [2.146, 2.964, 16.346], [7.29, 4.48, 18.36], [8.672, 0.382, 15.614], [1.397, 6.877, 14.329], [8.576, 8.822, 10.827], [7.041, 0.584, 16.196], [9.628, 8.449, 16.485], [2.666, 0.677, 12.371], [1.7, 2.904, 14.666], [7.45, 9.608, 18.384], [0.026, 9.939, 15.156], [5.703, 3.237, 13.942], [3.981, 10.192, 18.194], [0.91, 4.24, 13.831], [0.689, 1.524, 14.126], [2.114, 9.951, 16.322], [6.194, 7.621, 14.989], [5.558, 10.023, 20.197], [3.005, 6.669, 12.265], [3.798, 2.177, 18.14], [9.461, 2.316, 12.354]]}, "structure_after_r2SCAN": {"cell_angstrom": [10.5, 10.5, 29.0], "elements": "O O O O O O Si O O O O Si O Si O O O O O O Si Si O O O Si O O Si Si O O Si O O O Si Si O O O Si O Si O Si O O O O O Si Si Si O O Si Si O Si O Si O Si O O O Si O O O Si O Hf Hf O O Hf O Hf Hf O O Hf O O Hf O O O O O Hf Hf Hf O O O O O O Hf O Hf O O O Hf O Hf O Hf Hf Hf O O Hf O O O O O O Hf O O O O O O O O Hf O O O Hf Hf O O Hf Hf O O Th O O O O O O Al O Th Al O Th Th O O O O Th O O O Th", "tags": "01110010100100101010101110010100001011001011010001100111001001001101110112221122112222222111111122212222122211122111112121111222112112212122211111111111111111111111111", "positions_angstrom": [[5.513, 0.102, 5.419], [3.127, 2.242, 13.878], [9.464, 4.268, 11.072], [6.178, 7.586, 10.395], [1.048, 9.253, 6.182], [4.401, 6.578, 8.307], [4.336, 3.664, 9.523], [0.268, 1.223, 5.378], [7.067, 2.076, 11.825], [9.171, 1.807, 7.364], [7.974, 6.078, 5.25], [5.82, 1.316, 11.117], [6.774, 4.021, 6.228], [9.333, 6.546, 7.991], [9.744, 0.643, 9.816], [2.059, 8.61, 8.496], [2.383, 9.224, 13.221], [5.366, 3.629, 8.309], [9.559, 6.488, 9.569], [2.837, 3.448, 8.869], [4.996, 7.77, 9.296], [8.251, 4.642, 6.028], [4.756, 2.476, 10.567], [7.992, 6.377, 11.633], [4.886, 0.561, 12.18], [6.03, 10.327, 8.433], [4.247, 4.987, 6.265], [6.351, 0.339, 9.922], [10.263, 1.562, 8.516], [2.368, 9.185, 9.904], [8.074, 7.434, 7.437], [4.642, 2.486, 6.01], [9.298, 1.867, 5.744], [9.106, 3.44, 5.306], [0.03, 6.505, 12.063], [2.879, 0.58, 5.918], [7.402, 7.881, 11.426], [2.8, 7.678, 13.5], [4.71, 0.629, 7.892], [7.489, 8.835, 5.323], [4.154, 7.576, 14.397], [4.408, 0.924, 6.302], [3.776, 8.378, 10.198], [0.353, 6.006, 13.574], [7.22, 0.104, 7.379], [3.213, 5.315, 11.573], [5.75, 8.758, 8.196], [9.016, 5.047, 7.417], [2.831, 7.26, 6.362], [1.364, 2.387, 11.225], [0.872, 9.116, 10.678], [1.318, 0.357, 6.298], [1.547, 7.996, 7.088], [1.565, 3.421, 9.963], [9.447, 6.103, 14.404], [1.845, 4.823, 10.784], [7.268, 7.373, 6.003], [4.265, 6.544, 6.685], [6.964, 8.407, 12.892], [5.257, 3.793, 6.697], [1.049, 0.831, 7.835], [8.351, 4.942, 14.713], [5.643, 7.14, 6.043], [7.098, 10.354, 5.767], [2.783, 0.206, 10.086], [4.362, 5.033, 10.422], [0.276, 7.023, 7.371], [9.901, 9.827, 10.876], [6.857, 5.626, 14.72], [0.27, 3.022, 9.046], [8.124, 0.929, 5.106], [9.416, 5.868, 11.056], [8.77, 4.123, 16.012], [0.133, 2.396, 23.036], [0.133, 7.651, 23.034], [5.386, 3.549, 23.457], [0.053, 10.587, 17.682], [5.348, 3.822, 17.828], [8.887, 8.8, 23.459], [8.884, 10.236, 21.93], [0.072, 1.393, 19.3], [8.997, 10.469, 19.811], [1.878, 8.798, 23.46], [7.133, 7.652, 23.039], [7.132, 1.147, 21.449], [3.632, 1.146, 21.447], [1.883, 4.985, 21.937], [5.384, 8.8, 23.466], [8.884, 6.358, 23.408], [6.418, 7.498, 17.327], [5.664, 9.9, 16.038], [1.887, 5.555, 19.77], [5.344, 9.12, 18.14], [1.951, 9.504, 17.847], [7.064, 1.228, 19.279], [0.562, 8.135, 18.395], [7.136, 3.873, 21.643], [3.633, 6.398, 21.452], [0.136, 6.389, 21.454], [8.691, 7.583, 19.151], [0.135, 3.864, 21.645], [3.632, 7.649, 23.038], [5.38, 1.109, 23.404], [1.882, 10.234, 21.929], [3.801, 4.515, 12.846], [0.133, 9.113, 21.636], [1.886, 6.356, 23.409], [5.385, 4.989, 21.933], [3.645, 5.116, 17.845], [3.666, 1.422, 19.428], [8.133, 3.794, 13.574], [5.383, 10.237, 21.935], [8.887, 4.987, 21.936], [7.0, 6.45, 19.184], [5.345, 5.194, 19.758], [8.916, 5.18, 19.759], [1.879, 3.878, 17.883], [3.402, 8.065, 18.112], [1.881, 3.546, 23.465], [4.988, 3.699, 15.826], [3.634, 3.872, 21.648], [0.138, 2.733, 17.792], [0.202, 5.256, 17.801], [3.748, 6.452, 19.323], [5.448, 7.722, 19.633], [8.882, 1.106, 23.403], [3.634, 9.12, 21.65], [0.132, 1.139, 21.451], [6.511, 1.956, 17.333], [1.891, 2.572, 19.547], [7.132, 6.399, 21.455], [8.679, 2.441, 19.255], [9.086, 9.181, 18.019], [8.884, 3.548, 23.462], [5.381, 6.358, 23.407], [5.426, 2.515, 19.535], [7.134, 2.403, 23.032], [0.02, 6.48, 19.358], [7.132, 9.12, 21.648], [1.882, 1.104, 23.401], [3.632, 2.399, 23.033], [9.051, 4.005, 17.941], [1.877, 10.484, 19.684], [9.902, 0.022, 12.354], [3.823, 1.376, 15.849], [5.823, 1.585, 14.68], [2.01, 3.278, 15.994], [7.102, 4.841, 17.925], [8.465, 0.775, 15.276], [1.462, 7.001, 14.234], [8.597, 8.851, 10.774], [6.863, 0.855, 15.934], [9.103, 8.76, 16.081], [2.673, 0.729, 12.18], [1.599, 3.132, 14.329], [7.246, 10.088, 18.021], [-0.2, 10.263, 14.889], [5.634, 3.585, 13.726], [3.785, 10.575, 17.862], [0.782, 4.45, 13.565], [0.484, 1.79, 13.946], [1.97, 10.262, 15.96], [6.282, 7.878, 14.95], [5.364, 10.442, 19.807], [2.965, 6.821, 12.108], [3.612, 2.584, 17.77], [9.387, 2.443, 12.225]]}, "run_times": ["melt and quench of 2 cells with the learned potential PET-MAD, 64 runs (167 atoms): 3,600 to 5,682 s each on 4 vCPUs (AMD EPYC).", "r²SCAN relaxation, 127 runs (167 atoms): 162 to 1,112 s each on 16 vCPUs (AMD EPYC, Intel Xeon).", "HSE06 single point, 4 runs (167 atoms): 688 to 862 s each on 16 vCPUs (AMD EPYC, Intel Xeon)."]}